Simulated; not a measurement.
{"formula": "Sc8CuIn3", "space_group": "P6_3mc", "property": "relaxed structure and formation energy", "method": {"name": "r²SCAN", "program": "dft", "known_error": "On alloys and other crystals with few anions or none in our tests, it missed measured formation enthalpies by 0.05 eV per atom and volumes by 1.5% on average. Its competing phases and elements may have used any of our builds. Put on one zero, their energies agreed within 0.13 meV per atom in nine of ten, but about one magnetic run in fifty ended in another state."}, "notes": ["A learned potential took the relaxation's first steps, and DFT finished it. No distortion of lower symmetry was looked for, except any that an order of spins or orbitals brings, so the crystal may be unstable against one.", "The hull is built from a list of measured and predicted phases of these elements, in the same method. Most of those were relaxed by a learned potential and then loosely by DFT, which in a few left the potential's cell as it was.", "In our tests the cohesive energies of 22 transition metals missed by 0.4 eV per atom on average, and a compound carries its elements' errors in proportion.", "The states at the Fermi level are averaged over about 0.1 eV.", "A label such as Sc1 counts that element's sites, in the structure's order.", "The formation energy is relative to hcp Sc (ferromagnetic in r²SCAN, unlike the real metal; the moments lower that metal by about 40 meV per Sc atom), fcc Cu and tetragonal In.", "Our list of phases has no other structure of this formula, so none was compared.", "r²SCAN can give a metal moments that are too large, or that the real one lacks, and can choose the wrong order."], "caution": "Some of these results are doubtful; see the notes after them.", "values": {"formation_energy_eV_per_atom": -0.401, "energy_above_hull_meV_per_atom": 9, "cohesive_energy_eV_per_atom": 4.01, "band_gap_eV": 0.0, "states_at_fermi_level_per_eV_per_atom": 0.74, "unenhanced_sommerfeld_coefficient_mJ_per_K2_per_mol_of_atoms": 1.74, "density_g_per_cm3": 4.78, "volume_Å3_per_atom": 22.23, "magnetic_order": "ferromagnetic", "kind_of_order_is_decided_in_this_method": false, "net_moment_μB_per_formula_unit": 1.55, "dimensions_of_bonding": 3, "is_polar": true, "nearest_neighbours_Å": {"Sc–Cu": 2.6, "Sc–In": 2.92, "Sc–Sc": 3.13}, "neighbours": {"Sc1": "8 Sc (2 at 3.17, 3 at 3.37 and 3 at 3.45 Å) and 6 In (3 at 3.22 and 3 at 3.24 Å)", "Sc2": "1 Cu at 2.60 Å, 3 In at 2.98 Å and 9 Sc (3 at 3.32, 3 at 3.38 and 3 at 3.53 Å)", "Sc3": "1 Cu at 2.69 Å, 4 In (2 at 2.92, 1 at 3.07 and 1 at 3.28 Å) and 7 Sc at 3.13 to 3.53 Å [distorted anticuboctahedron]", "Sc4": "1 Cu at 2.89 Å, 4 In (2 at 3.10 and 2 at 3.47 Å) and 8 Sc at 3.13 to 3.38 Å", "Cu": "7 Sc (1 at 2.60, 3 at 2.69 and 3 at 2.89 Å)", "In": "11 Sc at 2.92 to 3.47 Å"}, "lowest_mixture_of_other_formulas": [{"formula": "Sc2In", "space_group": "P6_3/mmc", "share_of_atoms": 0.5, "formation_energy_eV_per_atom": -0.477, "structure_is_from": "the Materials Project"}, {"formula": "Sc3In", "space_group": "P6_3/mmc", "share_of_atoms": 0.333, "formation_energy_eV_per_atom": -0.382, "structure_is_from": "the Materials Project"}, {"formula": "ScCu", "space_group": "Pm-3m", "share_of_atoms": 0.167, "formation_energy_eV_per_atom": -0.27, "structure_is_from": "the Materials Project"}], "energy_above_that_mixture_meV_per_atom": 9}, "structure": {"cell": {"a": 9.857, "c": 6.341}, "sites": [["Sc", "2a", 0, 0, 0], ["Sc", "2b", "1/3", "2/3", 0.1271], ["Sc", "6c", 0.1767, 0.8233, 0.7639], ["Sc", "6c", 0.4792, 0.5208, 0.4863], ["Cu", "2b", "1/3", "2/3", 0.7171], ["In", "6c", 0.1648, 0.8352, 0.2472]], "relaxed_in": "r²SCAN", "before_relaxation": {"source": "a guess, made by putting other elements into another crystal's structure, and relaxing or resizing it with learned potentials", "space_group": "P6_3mc", "cell": {"a": 9.838, "c": 6.407}, "sites": [["Sc", "2a", 0, 0, 0], ["Sc", "2b", "1/3", "2/3", 0.1167], ["Sc", "6c", 0.1772, 0.8228, 0.7652], ["Sc", "6c", 0.4771, 0.5229, 0.4822], ["Cu", "2b", "1/3", "2/3", 0.7162], ["In", "6c", 0.1647, 0.8353, 0.2438]]}}, "notes_on_the_results": {"notes": ["The relaxed crystal is itself among the listed phases, one built by analogy with a form of Lu₈CoIn₃.", "The magnetic order is undecided, since the lowest states are too close to rank with confidence."]}, "run_times": {"relaxation_and_ground_state": ["The learned potential PET-MAD, first guess at the structure, which DFT may not use (24 atoms): 11 s on 4 vCPUs (AMD EPYC).", "r²SCAN single point, 2 runs (24 atoms): 24 s (96 k-points, light settings) and 2.6 min (36 k-points, spin-polarised) on 4 vCPUs.", "r²SCAN single point, 9 runs (spin-polarised): from 28 s (24 atoms, 72 k-points, light settings) to 5.5 min (48 atoms, 36 k-points, light settings) on 16 vCPUs, summing to 19 min.", "r²SCAN relaxation, 2 runs (spin-polarised): 56 s (24 atoms, 96 k-points, 5 steps) and 7.4 min (48 atoms, 48 k-points, 4 steps) on 16 vCPUs (AMD EPYC).", "r²SCAN single point, 2 runs (spin-polarised, light settings): 2.3 min (24 atoms, 96 k-points) and 8.8 min (48 atoms, 48 k-points) on 16 vCPUs (AMD EPYC).", "r²SCAN single point with band energies (24 atoms, 288 k-points, bands at 72 k-points, spin-polarised): 1.7 min on 16 vCPUs (AMD EPYC).", "Together these used 11 vCPU-hours."]}}